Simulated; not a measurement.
{"formula": "BaIrAgGe", "space_group": "P4/nmm", "property": "orbital make-up of the electronic states", "method": {"name": "r²SCAN, with Löwdin's projections of the states", "program": "our DFT code", "known_error": "In our tests on 61 crystals, our DFT code and VASP agreed within 0.05 eV on a centre and 1 point on a share nine times in ten, but another choice of orbitals often changes a share by 10 to 60% of itself, and typically moves a centre by 0.1 eV, or by 0.3 for an early metal's d and 0.7 for a metal's p."}, "notes": ["Our DFT code projects the states on free atoms' orbitals, made orthogonal by Löwdin's method, and our own script averages over energy, so counts and shares are approximate.", "A shell's centre is the mean energy of the middle 80% of its filled states, over all its element's atoms, and its marks are the means around their 10% and 90% points. Its count includes its share of the bonds, so a formally empty shell has one too.", "Energies are from the Fermi level, and states are counted down to −12 eV, or −17 for Ba 5p, Ge 4s and Ge 4p. A shell may have gaps between its marks, so its centre is a mean and needn't be a level. Weight in a distant band can pull a mark far out, and the centre too.", "Densities of states are of both spins, and are converged to about 5%, except beside narrow peaks and in dips. Those at the Fermi level are averaged over about 0.1 eV, so beside a steep edge they take in its tail.", "The rest of the states lies in shells that aren't named, such as most elements' outer s, or in no orbital, as between the atoms. Most metals' empty p shells aren't projected on, so their neighbours' counts and shares take in part of that weight.", "The empty d shell of Ba is projected on for the shares, and not for the counts.", "The d shell of Ba is wide enough to take in part of the neighbours' states, so its weight at the Fermi level can be too high.", "These states are calculated without spin–orbit coupling, which would split Ba 5p and Ir 5d."], "values": {"filled_shells": {"Ba 5p": {"electrons_per_atom": 6.0, "centre_eV": -14.19, "lower_mark_eV": -14.5, "upper_mark_eV": -13.7}, "Ir 5d": {"electrons_per_atom": 8.1, "centre_eV": -3.07, "lower_mark_eV": -5.6, "upper_mark_eV": -1.3}, "Ag 4d": {"electrons_per_atom": 9.9, "centre_eV": -4.76, "lower_mark_eV": -5.4, "upper_mark_eV": -4.1}, "Ge 4s": {"electrons_per_atom": 1.6, "centre_eV": -9.02, "lower_mark_eV": -10.7, "upper_mark_eV": -3.0}, "Ge 4p": {"electrons_per_atom": 3.2, "centre_eV": -3.49, "lower_mark_eV": -6.5, "upper_mark_eV": -1.1}}, "states_at_the_fermi_level_per_eV_per_atom": 0.42, "mean_states_per_eV_per_atom_in_ranges_from_the_fermi_level": {"−1.5 to 0 eV": 0.46, "−0.3 to 0 eV": 0.33, "0 to 0.3 eV": 0.5, "0 to 1.5 eV": 0.51}, "shares_at_the_fermi_level_percent": {"Ba 5d": 37, "Ir 5d": 16, "Ge 4p": 13, "Ge 4s": 2, "Ag 4d": 2, "the rest": 29}, "states_at_the_fermi_level_per_eV_per_atom_of_its_element": {"Ba 5d": 0.63, "Ir 5d": 0.27, "Ag 4d": 0.027, "Ge 4s": 0.04, "Ge 4p": 0.22}}, "structure": {"origin_choice": 2, "cell": {"a": 4.131, "c": 11.667}, "sites": [["Ba", "2c", 0.25, 0.25, 0.2563], ["Ir", "2a", 0.75, 0.25, 0], ["Ag", "2b", 0.75, 0.25, 0.5], ["Ge", "2c", 0.25, 0.25, 0.887]], "relaxed_in": "r²SCAN", "starting_structure": "a calculated one from the Alexandria database"}, "ground_state": {"method": "r²SCAN", "program": "our DFT code", "energy_above_hull_meV_per_atom": 63, "magnetic_order": "none"}, "notes_on_the_results": {"notes": ["Within 1.5 eV of the Fermi level the density of states, per eV and atom and averaged over about 0.1 eV, is highest (0.99) at −1.40 eV. It stays above half of that from −2.38 to −1.02 eV, which reaches beyond those 1.5 eV. Within 1.5 eV of the Fermi level it is lowest (0.20) at −0.55 eV."]}, "run_times": {"this_property": ["Our DFT code, r²SCAN single point with density of states, 2 runs (8 atoms, 243 k-points, 1,536-point k-mesh for the density of states): 30 to 40 s each on 16 vCPUs (Intel Xeon).", "Of these, the runs added for the analysis of the shells (methods run: r²SCAN) used 8.0 vCPU-minutes.", "Of these, the runs added for the analysis of the Fermi level (methods run: r²SCAN) used 11 vCPU-minutes.", "A calculation may also rest on runs that weren't added for it."]}}